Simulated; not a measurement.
{"formula": "Cs3OsN3", "space_group": "P6_3/m", "property": "Mössbauer parameters", "of": {"nucleus": "189Os"}, "method": {"name": "r²SCAN+rVV10", "program": "dft", "known_error": "These runs use's own PAW data, which differ from the ground state's."}, "notes": ["The parameters are for atoms at rest. Velocities are for the γ ray of 36.2 keV. The coupling is eQVzz, for the ground level's tabulated quadrupole moment Q of +860 mb (Stone, IAEA, INDC(NDS)-0833, 2021).", "The isomer shift is against a source of ¹⁸⁹Ir, from the density at the nucleus by a straight line that is fitted to the measured shifts of 5 sites. So few sites, none of them in an alloy, make the known error itself unsure, and three of them are complex ions, which we calculated in salts of our own choice. We haven't compared this nucleus's calculated couplings with measured ones.", "Spin–orbit coupling is left out, which can move the gradients at and beside Os. In our tests it moved some heavy elements' by next to nothing, and Bi's in Bi₂Se₃ by over half.", "The remaining notes are on the crystal's structure and ground state.", "The gap in r²SCAN+rVV10 is typically 20 to 30% too narrow, by our tests."], "values": {"sites": {"Os": {"isomer_shift_mm_per_s": -4.08, "quadrupole_coupling_mm_per_s": 45.4, "Vzz_1e21_V_per_m2": 63.7, "asymmetry": 0, "Vzz_axis": "along c"}}}, "structure": {"cell": {"a": 8.728, "c": 6.183}, "sites": [["Cs", "6h", 0.37, 0.1089, 0.25], ["Os", "2c", "1/3", "2/3", 0.25], ["N", "6h", 0.1461, 0.6924, 0.25]], "relaxed_in": "r²SCAN+rVV10", "starting_structure": "a calculated one, made by putting other elements into a structure from the Materials Project or the Crystallography Open Database and relaxing it with the learned potential PET-OMat"}, "ground_state": {"method": "r²SCAN+rVV10", "program": "dft", "energy_above_hull_meV_per_atom": 0, "magnetic_order": "none"}, "notes_on_the_results": {"notes": ["By Löwdin's projections in the DFT code, Os's d orbitals hold 6.08 electrons, and dxy + dx²−y² − (dxz + dyz)/2 − dz² is −0.47, with z along the axis of Vzz. These counts move charge from anions to cations, so they compare only between sites with like neighbours, and to about 0.03 electron. A positive imbalance makes Vzz more positive, but uneven p orbitals, which aren't counted, often outweigh it."]}, "run_times": {"this_property": ["r²SCAN+rVV10 single point with electric field gradients (14 atoms, 150 k-points): 29 s on 4 vCPUs (Intel Xeon).", "r²SCAN+rVV10 single point (14 atoms, 150 k-points): 15 s on 16 vCPUs (Intel Xeon).", "Together these used 5.9 vCPU-minutes."]}}